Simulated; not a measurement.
{"defect": "a vacancy of Al", "place": "5.9 Å into the Al₀.₂₅Ga₀.₇₅N from interface 1, the metal face, (0001), of Al₀.₂₅Ga₀.₇₅N under SiO₂", "stack": "SiO₂ on the polar faces of Al₀.₂₅Ga₀.₇₅N", "series": ["the Al vacancy in a stack of SiO₂ on the polar faces of Al₀.₂₅Ga₀.₇₅N, by its depth at interface 2, the N face, (000-1), of Al₀.₂₅Ga₀.₇₅N under SiO₂"], "model": "The clean cell has 266 atoms and is 11.5 × 11.5 Å in the plane. It repeats 12 Å of Al₀.₂₅Ga₀.₇₅N and 13 Å of amorphous SiO₂, with no vacuum. In the plane the Al₀.₂₅Ga₀.₇₅N has r²SCAN's lattice constant of GaN (a = 3.184 Å). About a quarter of each plane's cations are Al, at random, but its band edges are an ordered alloy's. The film is one small, fully bonded network of about 2.3 g/cm³, which stands in for the glass. Interface 1 has nine Ga–O and three Al–O bonds to the film. Interface 2 has seven N–Si and four N–Ga bonds to the film, with four Ga atoms in the film beside it. Both faces' bonding was chosen by counting electrons, to fill every bond and to offset the crystal's polarisation. The cell has one threefold Al atom and three threefold O atoms. The cell began with the bonds of a model of SiO₂ on the polar faces of GaN. That is one of 48 networks that were annealed by switching bonds under a model of springs, with six H atoms on chosen sorts of site. The learned potential PET-MAD relaxed the lowest, and r²SCAN chose among eight for a low energy, a clean gap, a small field in the channel and a usual density. The cell was aged until 47 anneals and pushes with PET-MAD proposed nothing that r²SCAN put 0.01 eV lower. r²SCAN then relaxed its atoms and its period. A real interface has many local structures, and this is only one.", "method": "Plane-wave PAW DFT in our DFT code, with waves that fade out about a cutoff of 510 eV and end at 561, the one k-point (¼, ¼, ¼) and 0.01 eV of Gaussian smearing. The meta-GGA r²SCAN and the screened hybrid HSE06 each relaxed all the atoms, at a fixed lattice. The learned potential PET-MAD, which knows no charge, relaxed 84 starts near this site and proposed 32 forms. Rough neutral single points, and then the relaxed states' orbitals, suggested which charges could be stable with the Fermi level between about -0.3 and 4.0 eV on HSE06's scale below. No charge past ±4 was tried, nor past ±2 in a cell that differs from the clean one only by an O atom or an added H. r²SCAN relaxed the likeliest forms, and some that were built by rule, with the charge +4, +3, +2, +1, 0, −1, −2 or −3. In each charge that it held, it also relaxed any new form among the lowest two that another learned potential found from those forms and 32 or more distortions. That search had two rounds, whose starts and forms are counted together, repeats included. The second had more and other distortions, and handed up to twice as many forms to r²SCAN. In the end, in the model of the images, one Gaussian and its dipole were replaced, unless that gave a lower energy, by three Gaussian charges of either sign, at the defect's centre and 4 Å above and below it, which add up to its own and are fitted to the far atoms' potential. The forms were then ranked again. HSE06 relaxed the lowest of them and further starts, with the charge +4, +3, +2, +1, 0, −1, −2 or −3. Each charge's lowest state was then solved again, in every functional, with a free spin and a search for lower electronic states. A charge counts only if it stays at the defect. Its periodic images are removed by this study's own solution of Komsa and Pasquarello's model, with a Gaussian charge and a fitted dipole between layers of calculated permittivity, lined up at the far atoms. As a check, HSE06 relaxed each state again in a cell of twice the area, without that search. A layer's band edges are calculated apart, in the same functional on a k-mesh, and lined up by the potential at its inner atoms. They are the bulk material's, and lack a thin layer's confinement, though a monolayer's are those of the lone sheet. A crystal's have r²SCAN's shift from spin–orbit coupling, which nothing else has, and a glass's lie in the tails of its bands. No energy has vibrations or temperature.", "known_errors": "Against 10 measured levels of dangling bonds at Si and SiC under SiO₂, HSE06 was 0.58 eV off on average (28% of the gap). That failed our check, as it did no better between like cases than predicting no change. On Si its +1/0 levels were on average 0.31 eV too low (28%), and its 0/−1 levels 0.13 eV too high (12%). On SiC those of a C adatom over a second-layer C, which may not be the measured centre, were 2.01 eV too high (62%). On the hollow site, which was tried afterwards, its +1/0 level was 0.43 eV too low (13%), and its 0/−1 level 0.92 eV too high (28%). Against 46 measured levels of main-group defects in bulk crystals, placed in the middle of such stacks' channels, HSE06 gave a value for 43, and was 0.13 eV off on average (7% of the gap). That missed our marks, but beat predicting no change between like cases. Against 24 measured levels of transition metals placed likewise, HSE06 was 0.18 eV off on average (13% of the gap). That passed our check. Against 9 measured levels in insulators, which are less surely assigned, HSE06 gave a value for 7, and was 0.54 eV off on average (8% of the insulator's calculated gap), mostly too low. That missed our marks, but beat predicting no change between like cases. Against 36 measured valence offsets at insulators, HSE06 was 0.73 eV off on average (36% of their size), mostly too low. That missed our marks, but beat predicting no change between like cases. HSE06's isotropic hyperfine couplings were a median of 22% from 9 measured ones. That missed our marks, but beat predicting no change between like cases. This stack's HSE06 barrier for holes from Al₀.₂₅Ga₀.₇₅N into amorphous SiO₂, at its (0001) face, is 2.27 eV (70%) under one laboratory's measurement. A 4×4 k-mesh moved r²SCAN's formation energies of seven defects by up to 0.03 eV (about 1%) in a stack on Si that is 12 Å wide, and a Si vacancy's by 0.18 eV (about 5%) in one of 11 Å. The search for forms had one round unless the method says two, and it can miss a lower one, above all in a glass. After one round, a harder search put some charge over 0.1 eV lower in r²SCAN in 18 of 70 random defects, by 0.55 eV on average (19% of those formation energies) and up to 1.3. After two, a third round did so in 8 of 50 others, by 0.47 eV on average (23% of those formation energies) and up to 1.0. A state with fewer than two unpaired electrons had our DFT code's light search for lower electronic states, and its standard one lowered none of 180 such states. In 139 defects, VASP's r²SCAN levels on the same structures differed by 0.02 eV on average (0.8% of the first layer's HSE06 gap).", "notes": ["In HSE06's charge +4, +3 and +2 a neighbouring N has moved into the vacant site and left its own, which makes another defect. So a level between such a charge and another joins two different defects.", "In HSE06 these atoms have left their sites in the clean stack, by up to 3.0 Å: in charge +4, N63. The energies and levels of such a charge include that rearrangement.", "A cell of twice the area moves HSE06's energy of charge +4 by -0.22 eV, so the values aren't converged to better than that.", "HSE06's charge +1 has opposed spins, and is a broken-symmetry state.", "HSE06's charge 0 has opposed spins, and is a broken-symmetry state.", "At a level outside the gap of Al₀.₂₅Ga₀.₇₅N, one of the two charges would in time give its carrier to those bands. It stays at the defect here, since this thin cell's gap is wider or its own atoms hold it.", "In TASK charge 0 has another spin than in HSE06.", "In r²SCAN charge 0 has another spin than in HSE06."], "conventions": "Edges, levels and orbitals count from each functional's own valence edge of Al₀.₂₅Ga₀.₇₅N, where that layer comes nearest to the defect. A formation energy has the Fermi level there, and exchanges atoms with fcc Al. A solid element has its r²SCAN structure, a dense k-mesh, and no spin unless it's Cr, Mn, Fe, Co or Ni. A hybrid's energy for a metal is a doubtful zero, as the program often warned there of an unstable state, and its search lowered Co and Ni by 0.1 to 0.3 eV an atom. Atoms keep their numbers in the clean stack. The near atoms' places count from the defect's centre, with z across the layers. Each is at its periodic image nearest that, so a bond may cross the cell's edge. An IAO charge is an atom's charge in our DFT code's intrinsic atomic orbitals. A distortion includes any shift of whole layers against each other, which so small a cell can exaggerate.", "the_site_in_the_clean_stack_in_HSE06": {"atoms": [{"atom": "Al81", "bonds_angstrom": ["N 1.891", "N 1.903", "N 1.908", "N 1.919"], "bond_angles_degrees": [107.3, 108.2, 108.7, 109.1, 110.8, 112.7], "iao_charge": 1.07}], "distances_between_its_neighbours_angstrom": [3.07, 3.07, 3.1, 3.11, 3.13, 3.19]}, "band_edges_eV": {"HSE06": {"Al₀.₂₅Ga₀.₇₅N": {"valence": 0.0, "conduction": 3.72}, "amorphous SiO₂": {"valence": -0.89, "conduction": 6.58}}, "HISS": {"Al₀.₂₅Ga₀.₇₅N": {"valence": 0.0, "conduction": 4.6}, "amorphous SiO₂": {"valence": -1.17, "conduction": 7.37}}, "TASK": {"Al₀.₂₅Ga₀.₇₅N": {"valence": 0.0, "conduction": 3.68}, "amorphous SiO₂": {"valence": -0.78, "conduction": 7.71}}, "r²SCAN": {"Al₀.₂₅Ga₀.₇₅N": {"valence": 0.0, "conduction": 2.9}, "amorphous SiO₂": {"valence": -0.66, "conduction": 5.71}}, "G₀W₀ from HSE06, in the bulk crystal, on HSE06's scale, with no like correction to the defect's levels": {"known_error": "G₀W₀'s edges aren't shown to be better than the hybrids'. It has no vertex terms or vibrations, its gap of Si is 1.41 eV, or 26% over the 1.12 measured at room temperature, and a start from r²SCAN made seven crystals' gaps 6 to 15% narrower.", "Al₀.₂₅Ga₀.₇₅N": {"valence": -0.83, "conduction": 3.65}}}, "lowest held charges as the Fermi level rises through the gap of Al₀.₂₅Ga₀.₇₅N": {"HSE06": ["+3", "0", "−1", "−2", "−3"], "HISS": ["+4", "+3", "0", "−1", "−2", "−3"], "TASK": ["+3", "0", "−1", "−2", "−3"], "r²SCAN": ["+3", "0", "−1", "−2", "−3"]}, "charge_transition_levels": [{"charges": "+4/+3", "eV": {"HSE06": -0.1, "HISS": 0.33, "TASK": -0.65, "r²SCAN": -0.62}, "against Al₀.₂₅Ga₀.₇₅N": {"under the valence edge": ["HSE06", "TASK", "r²SCAN"], "in the gap": ["HISS"]}, "in_HSE06": {"both_charges_can_be_the_lowest": true, "mass_weighted_distortion_angstrom_root_u": 2.0, "from the edges of Al₀.₂₅Ga₀.₇₅N, eV": {"over_valence": -0.1, "under_conduction": 3.82}, "from the edges of amorphous SiO₂, eV": {"over_valence": 0.79, "under_conduction": 6.68}, "at the fixed atoms of charge +4": {"vertical_level_eV": 0.71, "relaxation_energy_eV": 0.82}, "at the fixed atoms of charge +3": {"vertical_level_eV": -0.83, "relaxation_energy_eV": 0.73}, "eV in a cell of twice the area": 0.01}}, {"charges": "+3/+2", "eV": {"HSE06": 0.85, "HISS": 1.17, "TASK": 0.33, "r²SCAN": 0.28}, "against Al₀.₂₅Ga₀.₇₅N": {"in the gap": ["HSE06", "HISS", "TASK", "r²SCAN"]}, "in_HSE06": {"both_charges_can_be_the_lowest": false, "mass_weighted_distortion_angstrom_root_u": 4.1, "note": "The two charges differ in their bonds, so the distortion and any relaxation energy include that rebonding, which may have a barrier.", "from the edges of Al₀.₂₅Ga₀.₇₅N, eV": {"over_valence": 0.85, "under_conduction": 2.87}, "from the edges of amorphous SiO₂, eV": {"over_valence": 1.75, "under_conduction": 5.73}, "at the fixed atoms of charge +3": {"vertical_level_eV": 2.11, "relaxation_energy_eV": 1.25}, "at the fixed atoms of charge +2": {"vertical_level_eV": -0.14, "relaxation_energy_eV": 0.99}, "eV in a cell of twice the area": 0.93}}, {"charges": "+3/0", "eV": {"HSE06": 0.81, "HISS": 1.01, "TASK": 0.09, "r²SCAN": 0.11}, "against Al₀.₂₅Ga₀.₇₅N": {"in the gap": ["HSE06", "HISS", "TASK", "r²SCAN"]}, "in_HSE06": {"both_charges_can_be_the_lowest": true, "mass_weighted_distortion_angstrom_root_u": 12.5, "note": "The two charges differ in their bonds, so the distortion and any relaxation energy include that rebonding, which may have a barrier.", "from the edges of Al₀.₂₅Ga₀.₇₅N, eV": {"over_valence": 0.81, "under_conduction": 2.91}, "from the edges of amorphous SiO₂, eV": {"over_valence": 1.71, "under_conduction": 5.77}, "eV in a cell of twice the area": 0.85}}, {"charges": "+2/+1", "eV": {"HSE06": 1.08, "HISS": 0.99, "TASK": -0.1, "r²SCAN": 0.01}, "against Al₀.₂₅Ga₀.₇₅N": {"in the gap": ["HSE06", "HISS", "r²SCAN"], "under the valence edge": ["TASK"]}, "in_HSE06": {"both_charges_can_be_the_lowest": false, "mass_weighted_distortion_angstrom_root_u": 11.5, "note": "The two charges differ in their bonds, so the distortion and any relaxation energy include that rebonding, which may have a barrier.", "from the edges of Al₀.₂₅Ga₀.₇₅N, eV": {"over_valence": 1.08, "under_conduction": 2.64}, "from the edges of amorphous SiO₂, eV": {"over_valence": 1.97, "under_conduction": 5.5}, "at the fixed atoms of charge +2": {"vertical_level_eV": 2.82, "relaxation_energy_eV": 1.74}, "eV in a cell of twice the area": 1.09}}, {"charges": "+1/0", "eV": {"HSE06": 0.51, "HISS": 0.89, "TASK": 0.02, "r²SCAN": 0.05}, "against Al₀.₂₅Ga₀.₇₅N": {"in the gap": ["HSE06", "HISS", "TASK", "r²SCAN"]}, "in_HSE06": {"both_charges_can_be_the_lowest": false, "mass_weighted_distortion_angstrom_root_u": 2.6, "note": "The two charges differ in their bonds, so the distortion and any relaxation energy include that rebonding, which may have a barrier.", "from the edges of Al₀.₂₅Ga₀.₇₅N, eV": {"over_valence": 0.51, "under_conduction": 3.21}, "from the edges of amorphous SiO₂, eV": {"over_valence": 1.4, "under_conduction": 6.07}, "at the fixed atoms of charge +1": {"vertical_level_eV": 1.13, "relaxation_energy_eV": 0.63}, "eV in a cell of twice the area": 0.52}}, {"charges": "0/−1", "eV": {"HSE06": 1.2, "HISS": 1.61, "TASK": 0.7, "r²SCAN": 0.71}, "against Al₀.₂₅Ga₀.₇₅N": {"in the gap": ["HSE06", "HISS", "TASK", "r²SCAN"]}, "in_HSE06": {"both_charges_can_be_the_lowest": true, "mass_weighted_distortion_angstrom_root_u": 5.7, "that without the shift of the whole Al₀.₂₅Ga₀.₇₅N against the rest": 4.7, "note": "The two charges differ in their bonds, so the distortion and any relaxation energy include that rebonding, which may have a barrier.", "from the edges of Al₀.₂₅Ga₀.₇₅N, eV": {"over_valence": 1.2, "under_conduction": 2.52}, "from the edges of amorphous SiO₂, eV": {"over_valence": 2.09, "under_conduction": 5.38}, "at the fixed atoms of charge 0": {"vertical_level_eV": 1.81, "relaxation_energy_eV": 0.62}, "at the fixed atoms of charge −1": {"vertical_level_eV": 0.51, "relaxation_energy_eV": 0.68}, "eV in a cell of twice the area": 1.22}}, {"charges": "−1/−2", "eV": {"HSE06": 1.82, "HISS": 2.27, "TASK": 1.28, "r²SCAN": 1.33}, "against Al₀.₂₅Ga₀.₇₅N": {"in the gap": ["HSE06", "HISS", "TASK", "r²SCAN"]}, "in_HSE06": {"both_charges_can_be_the_lowest": true, "mass_weighted_distortion_angstrom_root_u": 2.5, "from the edges of Al₀.₂₅Ga₀.₇₅N, eV": {"over_valence": 1.82, "under_conduction": 1.9}, "from the edges of amorphous SiO₂, eV": {"over_valence": 2.71, "under_conduction": 4.76}, "at the fixed atoms of charge −1": {"vertical_level_eV": 2.48, "relaxation_energy_eV": 0.66}, "at the fixed atoms of charge −2": {"vertical_level_eV": 1.17, "relaxation_energy_eV": 0.64}, "eV in a cell of twice the area": 1.82}}, {"charges": "−2/−3", "eV": {"HSE06": 2.38, "HISS": 2.85, "TASK": 1.86, "r²SCAN": 1.9}, "against Al₀.₂₅Ga₀.₇₅N": {"in the gap": ["HSE06", "HISS", "TASK", "r²SCAN"]}, "in_HSE06": {"both_charges_can_be_the_lowest": true, "mass_weighted_distortion_angstrom_root_u": 2.1, "from the edges of Al₀.₂₅Ga₀.₇₅N, eV": {"over_valence": 2.38, "under_conduction": 1.34}, "from the edges of amorphous SiO₂, eV": {"over_valence": 3.28, "under_conduction": 4.2}, "at the fixed atoms of charge −2": {"vertical_level_eV": 3.1, "relaxation_energy_eV": 0.72}, "at the fixed atoms of charge −3": {"vertical_level_eV": 1.75, "relaxation_energy_eV": 0.64}, "eV in a cell of twice the area": 2.29}}], "U = E(q+1) + E(q−1) − 2E(q), in eV, by q": {"+3": {"HSE06": 0.96, "HISS": 0.83, "TASK": 0.98, "r²SCAN": 0.9}, "+2": {"HSE06": 0.23, "HISS": -0.18, "TASK": -0.43, "r²SCAN": -0.27}, "+1": {"HSE06": -0.57, "HISS": -0.1, "TASK": 0.12, "r²SCAN": 0.03}, "0": {"HSE06": 0.69, "HISS": 0.73, "TASK": 0.68, "r²SCAN": 0.66}, "−1": {"HSE06": 0.62, "HISS": 0.66, "TASK": 0.58, "r²SCAN": 0.62}, "−2": {"HSE06": 0.57, "HISS": 0.57, "TASK": 0.57, "r²SCAN": 0.58}}, "charge_states": [{"charge": "+4", "formation_energy_eV": {"HSE06": 6.98, "HISS": 6.05, "r²SCAN": 9.39}, "in_HSE06": {"net_spin_moment_mu_B": 1, "atoms": [{"atom": "N65", "bonds_angstrom": {"N96": 1.266, "N63": 1.38}, "bond_angles_degrees": [120.9], "iao_charge": 0.07, "iao_charge_in_the_clean_stack": -0.96}, {"atom": "N96", "bonds_angstrom": {"N65": 1.266, "Ga110": 2.076, "Ga108": 2.15}, "bond_angles_degrees": [108.2, 115.7, 119.6], "iao_charge": -0.37, "iao_charge_in_the_clean_stack": -0.92}, {"atom": "N63", "bonds_angstrom": {"N65": 1.38, "Ga83": 2.076, "Al50": 2.077, "Ga78": 2.103}, "bond_angles_degrees": [97.1, 103.6, 104.5, 106.8, 120.0, 122.1], "iao_charge": -0.54, "iao_charge_in_the_clean_stack": -0.96}, {"atom": "N66", "bonds_angstrom": {"Al84": 1.9, "Al51": 1.926, "Ga82": 1.93}, "bond_angles_degrees": [114.4, 117.0, 117.8], "iao_charge": -0.67, "iao_charge_in_the_clean_stack": -1.01}, {"atom": "Ga48", "bonds_angstrom": {"N43": 1.888, "N44": 1.89, "N36": 1.902}, "bond_angles_degrees": [117.2, 121.3, 121.5], "iao_charge": 0.89, "iao_charge_in_the_clean_stack": 0.84}, {"atom": "Al50", "bonds_angstrom": {"N33": 1.877, "N36": 1.885, "N38": 1.903, "N63": 2.077}, "bond_angles_degrees": [106.2, 108.9, 109.1, 109.5, 110.1, 112.9], "iao_charge": 1.1, "iao_charge_in_the_clean_stack": 1.07}, {"atom": "Al88", "bonds_angstrom": {"N62": 1.805, "N103": 1.805, "N70": 1.815}, "bond_angles_degrees": [115.0, 116.9, 122.8], "iao_charge": 1.14, "iao_charge_in_the_clean_stack": 1.08}, {"atom": "Ga89", "bonds_angstrom": {"N75": 1.857, "N73": 1.863, "N104": 1.867}, "bond_angles_degrees": [116.8, 117.7, 120.6], "iao_charge": 0.91, "iao_charge_in_the_clean_stack": 0.85}], "distances_across_the_defect_angstrom": {"N65–N96": 1.27, "N65–N63": 1.38, "N96–N63": 2.3, "N65–N66": 2.89, "N63–N66": 3.29, "N96–N66": 3.37}, "new_bonds_angstrom": {"Al50–N63": 2.08, "N63–N65": 1.38, "N63–Ga78": 2.1, "N63–Ga83": 2.08, "N65–N96": 1.27}, "broken_bonds_angstrom": {"Ga48–N63": 4.13, "Al50–N65": 3.01, "N63–Al88": 3.88, "N63–Ga89": 5.1, "N65–Ga78": 2.65, "N65–Ga83": 3.04, "N96–Ga111": 2.75}, "largest_move_of_a_host_atom_angstrom": {"within 5 Å": 3.0, "beyond": 0.18}, "hirshfeld_spins": {"N66": 0.74}, "hyperfine_couplings_MHz": [{"atom": "Ga82", "isotope": "Ga-69", "isotropic": -115.3, "principal_values": [-117.1, -115.7, -113.1]}, {"atom": "N66", "isotope": "N-14", "isotropic": 28.5, "principal_values": [-10.4, -9.9, 105.9]}, {"atom": "Al84", "isotope": "Al-27", "isotropic": -30.8, "principal_values": [-32.5, -31.6, -28.2]}, {"atom": "Al51", "isotope": "Al-27", "isotropic": -26.0, "principal_values": [-27.6, -26.8, -23.6]}], "localised_orbitals": [{"eV": 0.51, "spin": "down", "filling": 0.0, "share_on_the_near_atoms": 0.84, "largest_shares": {"N66": 0.66}}, {"eV": 1.46, "spin": "up", "filling": 0.0, "share_on_the_near_atoms": 0.82, "largest_shares": {"N65": 0.33, "N96": 0.21, "N63": 0.08, "Ga111": 0.07}}, {"eV": 1.49, "spin": "down", "filling": 0.0, "share_on_the_near_atoms": 0.81, "largest_shares": {"N65": 0.31, "N96": 0.19, "Ga111": 0.08, "N63": 0.07}}], "included_correction_for_periodic_images_eV": 1.93, "near_atoms_angstrom": {"N65": [0.09, -0.62, 0.23], "N96": [0.09, -0.43, 1.48], "N63": [1.19, -1.15, -0.41], "N66": [0.56, 2.07, -0.72], "Al50": [1.27, -1.18, -2.49], "Ga108": [-1.82, -0.57, 2.45], "N36": [0.04, 0.08, -3.17], "Ga82": [-0.89, 3.08, 0.04], "Ga83": [3.13, -0.71, 0.18], "Al51": [0.45, 1.84, -2.63], "Al84": [2.28, 2.31, 0.04], "Ga78": [0.84, -3.16, 0.1], "Ga111": [0.56, 2.03, 2.61], "Ga110": [1.49, -1.42, 2.66], "Ga89": [-3.38, 1.05, 0.15], "Al88": [-2.32, -2.7, 0.15], "Ga48": [-1.78, -0.46, -3.2], "N75": [-2.62, 2.55, -0.64], "N62": [-0.92, -3.58, -0.55], "N104": [-3.09, 0.79, 1.98], "N103": [-2.21, -2.37, 1.92], "N33": [0.86, -2.94, -3.0], "N38": [3.02, -0.75, -3.08], "N43": [-2.25, -2.29, -3.14], "N44": [-3.19, 0.79, -3.25], "N70": [-3.99, -2.77, -0.56], "N73": [-4.9, 0.26, -0.58]}}, "change of HSE06's formation energy in a cell of twice the area, eV": -0.22, "higher_forms_without_the_electronic_search": {"r²SCAN": [{"eV_higher": 0.04, "net_spin_moment_mu_B": 1, "new_bonds_angstrom": {"N63–N66": 1.43, "N63–N96": 1.26}, "broken_bonds_angstrom": {"Ga48–N63": 3.8, "N63–Al88": 3.86, "N63–Ga89": 3.16, "N96–Ga110": 3.06}}, {"eV_higher": 0.24, "net_spin_moment_mu_B": 1, "new_bonds_angstrom": {"N5–Al50": 2.24, "N63–N65": 1.41, "N65–N96": 1.27}, "broken_bonds_angstrom": {"Al50–N65": 3.94, "N65–Ga78": 3.09, "N65–Ga83": 3.81, "N96–Ga111": 2.71}}]}}, {"charge": "+3", "formation_energy_eV": {"HSE06": 6.88, "HISS": 6.39, "r²SCAN": 8.77}, "in_HSE06": {"net_spin_moment_mu_B": 0, "atoms": [{"atom": "N65", "bonds_angstrom": {"N63": 1.383, "Ga83": 2.07, "Al50": 2.075, "Ga78": 2.08}, "bond_angles_degrees": [96.2, 103.7, 104.1, 107.9, 119.7, 122.8], "iao_charge": -0.54, "iao_charge_in_the_clean_stack": -0.96}, {"atom": "N96", "bonds_angstrom": {"N63": 1.266, "Ga110": 2.062, "Ga108": 2.114}, "bond_angles_degrees": [109.7, 115.0, 119.0], "iao_charge": -0.38, "iao_charge_in_the_clean_stack": -0.92}, {"atom": "N63", "bonds_angstrom": {"N96": 1.266, "N65": 1.383}, "bond_angles_degrees": [120.7], "iao_charge": 0.1, "iao_charge_in_the_clean_stack": -0.96}, {"atom": "N66", "bonds_angstrom": {"Al84": 1.815, "Al51": 1.831, "Ga82": 1.854}, "bond_angles_degrees": [111.3, 114.7, 115.2], "iao_charge": -1.06, "iao_charge_in_the_clean_stack": -1.01}, {"atom": "Ga48", "bonds_angstrom": {"N44": 1.889, "N43": 1.89, "N36": 1.892}, "bond_angles_degrees": [116.6, 121.5, 121.9], "iao_charge": 0.89, "iao_charge_in_the_clean_stack": 0.84}, {"atom": "Al88", "bonds_angstrom": {"N62": 1.801, "N103": 1.806, "N70": 1.817}, "bond_angles_degrees": [115.0, 116.3, 122.7], "iao_charge": 1.14, "iao_charge_in_the_clean_stack": 1.08}, {"atom": "Ga89", "bonds_angstrom": {"N75": 1.852, "N73": 1.867, "N104": 1.871}, "bond_angles_degrees": [116.0, 117.9, 121.1], "iao_charge": 0.91, "iao_charge_in_the_clean_stack": 0.85}, {"atom": "Ga111", "bonds_angstrom": {"N99": 1.864, "N97": 1.869, "N126": 1.881}, "bond_angles_degrees": [111.7, 113.2, 122.6], "iao_charge": 0.9, "iao_charge_in_the_clean_stack": 0.84}], "distances_across_the_defect_angstrom": {"N96–N63": 1.27, "N65–N63": 1.38, "N65–N96": 2.3, "N63–N66": 2.82, "N65–N66": 3.2, "N96–N66": 3.29}, "new_bonds_angstrom": {"N63–N65": 1.38, "N63–N96": 1.27}, "broken_bonds_angstrom": {"Ga48–N63": 3.87, "N63–Al88": 3.12, "N63–Ga89": 3.84, "N96–Ga111": 2.74}, "largest_move_of_a_host_atom_angstrom": {"within 5 Å": 1.99, "beyond": 0.18}, "localised_orbitals": [{"eV": -0.56, "spin": "both", "filling": 1.0, "share_on_the_near_atoms": 0.78, "largest_shares": {"N66": 0.61}}, {"eV": 1.89, "spin": "both", "filling": 0.0, "share_on_the_near_atoms": 0.81, "largest_shares": {"N63": 0.32, "N96": 0.2, "Ga111": 0.08, "N65": 0.08}}, {"eV": 2.36, "spin": "both", "filling": 0.0, "share_on_the_near_atoms": 0.57, "largest_shares": {"Ga89": 0.22, "Al88": 0.13, "N63": 0.07, "Ga48": 0.07}}], "included_correction_for_periodic_images_eV": 1.09, "near_atoms_angstrom": {"N63": [0.06, -0.67, 0.25], "N96": [0.08, -0.46, 1.49], "N65": [1.18, -1.17, -0.4], "N66": [0.54, 1.95, -0.68], "Al50": [1.26, -1.17, -2.47], "Ga108": [-1.81, -0.57, 2.44], "Ga82": [-0.81, 3.03, -0.01], "Al51": [0.45, 1.84, -2.51], "Al84": [2.19, 2.3, -0.01], "N36": [0.04, 0.08, -3.18], "Ga83": [3.11, -0.69, 0.16], "Ga78": [0.84, -3.16, 0.1], "Ga111": [0.56, 2.02, 2.55], "Ga110": [1.49, -1.42, 2.65], "Ga89": [-3.37, 1.06, 0.14], "Al88": [-2.32, -2.68, 0.15], "Ga48": [-1.77, -0.46, -3.16], "N75": [-2.62, 2.56, -0.64], "N62": [-0.92, -3.58, -0.55], "N99": [2.3, 2.23, 1.93], "N104": [-3.09, 0.78, 1.97], "N103": [-2.22, -2.37, 1.93], "N97": [-0.85, 3.11, 1.99], "N43": [-2.25, -2.28, -3.13], "N44": [-3.18, 0.79, -3.24], "N126": [0.46, 1.66, 4.4], "N70": [-3.99, -2.76, -0.56], "N73": [-4.9, 0.26, -0.58]}}, "change of HSE06's formation energy in a cell of twice the area, eV": -0.11, "higher_forms_without_the_electronic_search": {"r²SCAN": [{"eV_higher": 0.18, "net_spin_moment_mu_B": 0, "new_bonds_angstrom": {"N63–N65": 1.54, "N63–N66": 1.63, "N63–N96": 1.54}, "broken_bonds_angstrom": {"Ga48–N63": 3.78, "N63–Al88": 3.72, "N63–Ga89": 3.66}}]}}, {"charge": "+2", "formation_energy_eV": {"HSE06": 7.73, "HISS": 7.55, "r²SCAN": 9.05}, "in_HSE06": {"net_spin_moment_mu_B": 1, "atoms": [{"atom": "N65", "bonds_angstrom": {"N63": 1.438, "Ga78": 2.017, "Ga83": 2.046, "Al50": 2.059}, "bond_angles_degrees": [97.9, 102.2, 104.0, 108.1, 119.3, 123.3], "iao_charge": -0.56, "iao_charge_in_the_clean_stack": -0.96}, {"atom": "N96", "bonds_angstrom": {"N63": 1.418, "Ga110": 2.032, "Ga108": 2.048, "Ga111": 2.11}, "bond_angles_degrees": [101.2, 103.8, 105.8, 107.6, 111.8, 125.2], "iao_charge": -0.52, "iao_charge_in_the_clean_stack": -0.92}, {"atom": "N63", "bonds_angstrom": {"N96": 1.418, "N65": 1.438}, "bond_angles_degrees": [118.5], "iao_charge": -0.06, "iao_charge_in_the_clean_stack": -0.96}, {"atom": "N66", "bonds_angstrom": {"Al84": 1.816, "Al51": 1.819, "Ga82": 1.856}, "bond_angles_degrees": [111.8, 115.5, 116.0], "iao_charge": -1.05, "iao_charge_in_the_clean_stack": -1.01}, {"atom": "Ga48", "bonds_angstrom": {"N44": 1.888, "N43": 1.889, "N36": 1.889}, "bond_angles_degrees": [116.3, 121.5, 121.9], "iao_charge": 0.89, "iao_charge_in_the_clean_stack": 0.84}, {"atom": "Al88", "bonds_angstrom": {"N62": 1.803, "N103": 1.804, "N70": 1.834}, "bond_angles_degrees": [115.3, 115.4, 120.5], "iao_charge": 1.12, "iao_charge_in_the_clean_stack": 1.08}, {"atom": "Ga89", "bonds_angstrom": {"N75": 1.858, "N104": 1.867, "N73": 1.871}, "bond_angles_degrees": [115.7, 119.1, 119.8], "iao_charge": 0.9, "iao_charge_in_the_clean_stack": 0.85}], "distances_across_the_defect_angstrom": {"N96–N63": 1.42, "N65–N63": 1.44, "N65–N96": 2.45, "N63–N66": 2.84, "N65–N66": 3.23, "N96–N66": 3.27}, "new_bonds_angstrom": {"N63–N65": 1.44, "N63–N96": 1.42}, "broken_bonds_angstrom": {"Ga48–N63": 3.84, "N63–Al88": 3.03, "N63–Ga89": 3.74}, "largest_move_of_a_host_atom_angstrom": {"within 5 Å": 1.94, "beyond": 0.14}, "hirshfeld_spins": {"N63": 0.59, "N65": 0.09}, "hyperfine_couplings_MHz": [{"atom": "Ga111", "isotope": "Ga-69", "isotropic": 211.8, "principal_values": [196.6, 196.8, 242.1]}, {"atom": "Ga78", "isotope": "Ga-69", "isotropic": 149.7, "principal_values": [139.3, 140.9, 168.8]}, {"atom": "N63", "isotope": "N-14", "isotropic": 51.9, "principal_values": [13.5, 13.5, 128.6]}, {"atom": "N65", "isotope": "N-14", "isotropic": 0.0, "principal_values": [-5.0, -4.0, 9.1]}], "localised_orbitals": [{"eV": -0.26, "spin": "up", "filling": 1.0, "share_on_the_near_atoms": 0.75, "largest_shares": {"N66": 0.46, "N63": 0.07, "N96": 0.07}}, {"eV": -0.13, "spin": "down", "filling": 1.0, "share_on_the_near_atoms": 0.79, "largest_shares": {"N66": 0.62}}, {"eV": 0.13, "spin": "up", "filling": 1.0, "share_on_the_near_atoms": 0.81, "largest_shares": {"N63": 0.3, "N66": 0.18, "N96": 0.1, "N65": 0.1}}, {"eV": 2.65, "spin": "up", "filling": 0.0, "share_on_the_near_atoms": 0.57, "largest_shares": {"Ga89": 0.22, "Al88": 0.15, "Ga48": 0.09, "N63": 0.06}}, {"eV": 2.66, "spin": "down", "filling": 0.0, "share_on_the_near_atoms": 0.59, "largest_shares": {"Ga89": 0.2, "Al88": 0.15, "N63": 0.09, "Ga48": 0.08}}, {"eV": 2.91, "spin": "down", "filling": 0.0, "share_on_the_near_atoms": 0.83, "largest_shares": {"N63": 0.46, "N65": 0.08, "N96": 0.07}}], "included_correction_for_periodic_images_eV": 0.45, "near_atoms_angstrom": {"N63": [-0.01, -0.61, 0.29], "N96": [0.1, -0.24, 1.65], "N65": [1.15, -1.16, -0.36], "N66": [0.56, 2.0, -0.7], "Ga111": [0.5, 1.71, 2.35], "Al50": [1.25, -1.15, -2.42], "Ga108": [-1.75, -0.57, 2.46], "Ga83": [3.07, -0.67, 0.16], "Ga82": [-0.81, 3.04, 0.0], "Al51": [0.46, 1.86, -2.51], "N36": [0.05, 0.1, -3.17], "Al84": [2.21, 2.32, -0.01], "Ga78": [0.84, -3.1, 0.1], "Ga110": [1.43, -1.4, 2.65], "Al88": [-2.28, -2.62, 0.17], "Ga89": [-3.35, 1.05, 0.15], "Ga48": [-1.76, -0.44, -3.12], "N75": [-2.62, 2.56, -0.64], "N62": [-0.92, -3.57, -0.54], "N104": [-3.08, 0.75, 1.97], "N103": [-2.21, -2.38, 1.95], "N43": [-2.25, -2.26, -3.12], "N44": [-3.18, 0.8, -3.24], "N70": [-3.97, -2.74, -0.54], "N73": [-4.89, 0.27, -0.58]}}, "change of HSE06's formation energy in a cell of twice the area, eV": -0.03, "higher_forms_without_the_electronic_search": {"r²SCAN": [{"eV_higher": 0.3, "net_spin_moment_mu_B": 1, "new_bonds_angstrom": {"N63–N65": 1.39, "N63–N96": 1.35}, "broken_bonds_angstrom": {"Ga48–N63": 3.63, "N63–Al88": 3.24, "N63–Ga89": 3.56}}, {"eV_higher": 0.66, "net_spin_moment_mu_B": 1, "new_bonds_angstrom": {"N65–N66": 1.26, "N96–Al141": 2.11}, "broken_bonds_angstrom": {"N65–Ga78": 3.43, "N66–Ga82": 3.37}}, {"eV_higher": 1.35, "net_spin_moment_mu_B": 1, "new_bonds_angstrom": {"N63–N70": 1.7, "N96–Al141": 2.25}, "broken_bonds_angstrom": {"N70–Ga85": 3.06}}]}}, {"charge": "+1", "formation_energy_eV": {"HSE06": 8.81, "HISS": 8.54, "r²SCAN": 9.06}, "in_HSE06": {"net_spin_moment_mu_B": 0, "atoms": [{"atom": "N65", "bonds_angstrom": {"Al50": 1.913, "Ga78": 1.945, "Ga83": 1.948}, "bond_angles_degrees": [115.2, 115.8, 116.5], "iao_charge": -0.62, "iao_charge_in_the_clean_stack": -0.96}, {"atom": "N96", "bonds_angstrom": {"Ga111": 1.943, "Ga108": 1.957, "Ga110": 1.973}, "bond_angles_degrees": [114.9, 116.6, 117.5], "iao_charge": -0.62, "iao_charge_in_the_clean_stack": -0.92}, {"atom": "N63", "bonds_angstrom": {"Al88": 1.902, "Ga89": 1.947, "Ga48": 1.967}, "bond_angles_degrees": [113.7, 116.5, 117.7], "iao_charge": -0.62, "iao_charge_in_the_clean_stack": -0.96}, {"atom": "N66", "bonds_angstrom": {"Al84": 1.907, "Al51": 1.925, "Ga82": 1.953}, "bond_angles_degrees": [114.8, 117.3, 117.3], "iao_charge": -0.67, "iao_charge_in_the_clean_stack": -1.01}], "distances_across_the_defect_angstrom": {"N65–N96": 3.51, "N96–N63": 3.55, "N65–N66": 3.58, "N96–N66": 3.62, "N65–N63": 3.63, "N63–N66": 3.73}, "largest_move_of_a_host_atom_angstrom": {"within 5 Å": 0.32, "beyond": 0.06}, "hirshfeld_spins": {"N63": 0.76, "N65": -0.76, "N66": 0.75, "N96": -0.67}, "localised_orbitals": [{"eV": 1.18, "spin": "up", "filling": 0.0, "share_on_the_near_atoms": 0.72, "largest_shares": {"N96": 0.45, "N65": 0.18}}, {"eV": 1.38, "spin": "down", "filling": 0.0, "share_on_the_near_atoms": 0.83, "largest_shares": {"N66": 0.46, "N63": 0.23}}, {"eV": 1.77, "spin": "up", "filling": 0.0, "share_on_the_near_atoms": 0.8, "largest_shares": {"N65": 0.54, "N96": 0.18}}], "included_correction_for_periodic_images_eV": 0.12, "near_atoms_angstrom": {"N65": [1.5, -1.4, -0.68], "N96": [0.0, -0.04, 2.19], "N63": [-2.04, -0.62, -0.67], "N66": [0.56, 2.05, -0.71], "Ga111": [0.47, 1.81, 2.51], "N36": [0.04, 0.04, -3.15], "Al50": [1.34, -1.23, -2.58], "Ga108": [-1.86, -0.55, 2.53], "Ga78": [0.84, -3.07, 0.06], "Ga48": [-1.77, -0.5, -2.61], "Al51": [0.46, 1.8, -2.62], "Ga82": [-0.91, 3.09, 0.05], "Ga83": [3.14, -0.72, 0.12], "Al84": [2.29, 2.3, 0.05], "Ga89": [-3.15, 0.8, 0.06], "Al88": [-2.25, -2.37, 0.06], "Ga110": [1.4, -1.35, 2.66]}}, "change of HSE06's formation energy in a cell of twice the area, eV": -0.02, "higher_forms_without_the_electronic_search": {"HSE06": [{"eV_higher": 0.05, "net_spin_moment_mu_B": 4}], "r²SCAN": [{"eV_higher": 0.03, "net_spin_moment_mu_B": 4, "new_bonds_angstrom": {"N96–Al141": 2.16}}, {"eV_higher": 0.79, "net_spin_moment_mu_B": 0, "new_bonds_angstrom": {"Ga48–Ga89": 2.83, "N63–N65": 1.39, "N63–N96": 1.36}, "broken_bonds_angstrom": {"Ga48–N63": 3.41, "N63–Al88": 3.22, "N63–Ga89": 3.42}}, {"eV_higher": 0.96, "net_spin_moment_mu_B": 2, "new_bonds_angstrom": {"N63–N65": 1.45, "N63–N96": 1.43}, "broken_bonds_angstrom": {"Ga48–N63": 3.53, "N63–Al88": 2.91, "N63–Ga89": 3.49}}, {"eV_higher": 1.33, "net_spin_moment_mu_B": 2, "new_bonds_angstrom": {"N65–N66": 1.29, "N96–Al141": 2.02}, "broken_bonds_angstrom": {"N65–Ga78": 3.53, "N65–Ga83": 2.58, "N66–Ga82": 2.89}}]}}, {"charge": "0", "formation_energy_eV": {"HSE06": 9.32, "HISS": 9.42, "r²SCAN": 9.11}, "in_HSE06": {"net_spin_moment_mu_B": 1, "atoms": [{"atom": "N65", "bonds_angstrom": {"Al50": 1.905, "Ga78": 1.945, "Ga83": 1.948}, "bond_angles_degrees": [115.5, 115.8, 116.8], "iao_charge": -0.62, "iao_charge_in_the_clean_stack": -0.96}, {"atom": "N96", "bonds_angstrom": {"Ga111": 1.905, "Ga110": 1.917, "Ga108": 1.923, "Al141": 2.051}, "bond_angles_degrees": [83.1, 83.7, 85.5, 117.9, 118.1, 120.8], "iao_charge": -0.95, "iao_charge_in_the_clean_stack": -0.92}, {"atom": "N63", "bonds_angstrom": {"Al88": 1.903, "Ga89": 1.947, "Ga48": 1.955}, "bond_angles_degrees": [114.2, 117.0, 117.5], "iao_charge": -0.63, "iao_charge_in_the_clean_stack": -0.96}, {"atom": "N66", "bonds_angstrom": {"Al84": 1.909, "Al51": 1.915, "Ga82": 1.955}, "bond_angles_degrees": [115.2, 117.2, 117.7], "iao_charge": -0.67, "iao_charge_in_the_clean_stack": -1.01}], "distances_across_the_defect_angstrom": {"N65–N66": 3.6, "N65–N96": 3.64, "N65–N63": 3.65, "N96–N63": 3.7, "N63–N66": 3.74, "N96–N66": 3.77}, "new_bonds_angstrom": {"N96–Al141": 2.05}, "largest_move_of_a_host_atom_angstrom": {"within 5 Å": 0.44, "beyond": 0.1}, "hirshfeld_spins": {"N63": 0.76, "N65": -0.75, "N66": 0.75}, "hyperfine_couplings_MHz": [{"atom": "N63", "isotope": "N-14", "isotropic": 30.8, "principal_values": [-8.3, -7.9, 108.6]}, {"atom": "N65", "isotope": "N-14", "isotropic": -30.8, "principal_values": [-108.0, 7.7, 8.0]}, {"atom": "N66", "isotope": "N-14", "isotropic": 27.9, "principal_values": [-10.7, -10.3, 104.8]}, {"atom": "Al51", "isotope": "Al-27", "isotropic": -27.6, "principal_values": [-29.5, -28.1, -25.0]}], "localised_orbitals": [{"eV": 1.73, "spin": "down", "filling": 0.0, "share_on_the_near_atoms": 0.83, "largest_shares": {"N66": 0.47, "N63": 0.22}}, {"eV": 1.96, "spin": "up", "filling": 0.0, "share_on_the_near_atoms": 0.83, "largest_shares": {"N65": 0.7}}, {"eV": 2.11, "spin": "down", "filling": 0.0, "share_on_the_near_atoms": 0.83, "largest_shares": {"N63": 0.49, "N66": 0.24}}], "included_correction_for_periodic_images_eV": -0.02, "near_atoms_angstrom": {"N65": [1.51, -1.41, -0.69], "N63": [-2.05, -0.62, -0.68], "N66": [0.55, 2.06, -0.73], "N96": [0.0, -0.06, 2.34], "Ga111": [0.46, 1.79, 2.48], "Al50": [1.34, -1.23, -2.58], "N36": [0.04, 0.04, -3.16], "Ga108": [-1.85, -0.54, 2.52], "Ga78": [0.84, -3.08, 0.06], "Ga48": [-1.78, -0.5, -2.61], "Al51": [0.46, 1.8, -2.62], "Ga82": [-0.92, 3.08, 0.05], "Ga83": [3.14, -0.72, 0.11], "Al84": [2.28, 2.3, 0.05], "Ga89": [-3.16, 0.8, 0.06], "Ga110": [1.39, -1.35, 2.62], "Al88": [-2.25, -2.36, 0.06], "Al141": [-0.04, -0.03, 4.39]}}, "change of HSE06's formation energy in a cell of twice the area, eV": -0.01, "higher_forms_without_the_electronic_search": {"HSE06": [{"eV_higher": 0.01, "net_spin_moment_mu_B": 3, "new_bonds_angstrom": {"N96–Al141": 2.06}}], "r²SCAN": [{"eV_higher": 0.04, "net_spin_moment_mu_B": 1, "new_bonds_angstrom": {"N96–Al141": 2.09}}]}}, {"charge": "−1", "formation_energy_eV": {"HSE06": 10.51, "HISS": 11.04, "r²SCAN": 9.81}, "in_HSE06": {"net_spin_moment_mu_B": 2, "atoms": [{"atom": "N65", "bonds_angstrom": {"Al50": 1.898, "Ga78": 1.938, "Ga83": 1.941}, "bond_angles_degrees": [115.9, 116.3, 116.5], "iao_charge": -0.63, "iao_charge_in_the_clean_stack": -0.96}, {"atom": "N96", "bonds_angstrom": {"Ga111": 1.897, "Ga110": 1.907, "Ga108": 1.916, "Al141": 2.0}, "bond_angles_degrees": [84.8, 85.3, 88.0, 118.1, 118.3, 122.2], "iao_charge": -0.95, "iao_charge_in_the_clean_stack": -0.92}, {"atom": "N63", "bonds_angstrom": {"Al88": 1.897, "Ga89": 1.94, "Ga48": 1.948}, "bond_angles_degrees": [113.9, 117.5, 117.7], "iao_charge": -0.63, "iao_charge_in_the_clean_stack": -0.96}, {"atom": "N66", "bonds_angstrom": {"Al51": 1.825, "Al84": 1.826, "Ga82": 1.875}, "bond_angles_degrees": [112.3, 115.0, 115.3], "iao_charge": -1.03, "iao_charge_in_the_clean_stack": -1.01}, {"atom": "Ga137", "bonds_angstrom": {"N124": 1.872, "N132": 1.896, "N121": 1.936}, "bond_angles_degrees": [110.7, 112.2, 121.1], "iao_charge": 0.99, "iao_charge_in_the_clean_stack": 0.98}, {"atom": "O151", "bonds_angstrom": {"Si191": 1.616, "Ga140": 1.885}, "bond_angles_degrees": [134.7], "iao_charge": -0.85, "iao_charge_in_the_clean_stack": -0.82}, {"atom": "Ga142", "bonds_angstrom": {"N126": 1.869, "N135": 1.9, "N121": 1.912}, "bond_angles_degrees": [113.5, 115.4, 116.4], "iao_charge": 0.99, "iao_charge_in_the_clean_stack": 0.99}, {"atom": "O154", "bonds_angstrom": {"Si178": 1.633, "Al144": 1.816}, "bond_angles_degrees": [135.6], "iao_charge": -0.91, "iao_charge_in_the_clean_stack": -0.86}], "distances_across_the_defect_angstrom": {"N65–N66": 3.49, "N63–N66": 3.64, "N65–N63": 3.64, "N65–N96": 3.69, "N96–N66": 3.73, "N96–N63": 3.75}, "new_bonds_angstrom": {"N96–Al141": 2.0}, "broken_bonds_angstrom": {"Ga137–O151": 2.58, "Ga142–O154": 2.7}, "largest_move_of_a_host_atom_angstrom": {"within 5 Å": 0.51, "beyond": 0.33}, "hirshfeld_spins": {"N63": 0.75, "N65": 0.74}, "hyperfine_couplings_MHz": [{"atom": "N65", "isotope": "N-14", "isotropic": 16.7, "principal_values": [-2.7, -2.4, 55.1]}, {"atom": "N63", "isotope": "N-14", "isotropic": 16.2, "principal_values": [-3.4, -3.1, 55.0]}, {"atom": "Al50", "isotope": "Al-27", "isotropic": -14.4, "principal_values": [-15.3, -14.8, -13.0]}, {"atom": "Al88", "isotope": "Al-27", "isotropic": -14.2, "principal_values": [-15.0, -14.6, -13.0]}], "localised_orbitals": [{"eV": 0.47, "spin": "up", "filling": 1.0, "share_on_the_near_atoms": 0.48, "largest_shares": {"N66": 0.33, "N123": 0.07, "H155": 0.07, "N96": 0.06}}, {"eV": 0.65, "spin": "up", "filling": 1.0, "share_on_the_near_atoms": 0.51, "largest_shares": {"N66": 0.3, "N96": 0.14, "N123": 0.08}}, {"eV": 0.81, "spin": "down", "filling": 1.0, "share_on_the_near_atoms": 0.68, "largest_shares": {"N66": 0.46, "N96": 0.1}}, {"eV": 2.24, "spin": "down", "filling": 0.0, "share_on_the_near_atoms": 0.83, "largest_shares": {"N63": 0.35, "N65": 0.31, "N66": 0.06}}, {"eV": 2.6, "spin": "down", "filling": 0.0, "share_on_the_near_atoms": 0.83, "largest_shares": {"N65": 0.38, "N63": 0.35}}], "included_correction_for_periodic_images_eV": 0.15, "near_atoms_angstrom": {"N66": [0.5, 1.94, -0.71], "N65": [1.48, -1.41, -0.7], "N63": [-2.08, -0.62, -0.7], "N96": [-0.03, -0.07, 2.39], "Ga111": [0.43, 1.77, 2.43], "Al51": [0.43, 1.79, -2.52], "Al50": [1.3, -1.22, -2.58], "Al84": [2.16, 2.27, -0.01], "Ga82": [-0.87, 3.01, -0.02], "Ga78": [0.81, -3.07, 0.05], "Ga83": [3.1, -0.71, 0.1], "Ga108": [-1.88, -0.54, 2.51], "N36": [0.01, 0.04, -3.19], "Ga48": [-1.79, -0.49, -2.62], "Ga110": [1.36, -1.36, 2.62], "Al88": [-2.28, -2.35, 0.04], "Ga89": [-3.18, 0.8, 0.02], "Al141": [-0.08, -0.03, 4.39], "N126": [0.4, 1.78, 4.42], "Ga142": [-0.87, 3.05, 4.92], "N135": [-2.68, 2.58, 4.58], "Al144": [1.98, 2.33, 5.27], "N124": [2.13, -4.29, 4.37], "N132": [2.57, 4.02, 4.56], "N121": [-0.46, 4.87, 4.49], "O154": [1.03, 2.62, 6.79], "Ga137": [1.34, 5.42, 4.91], "Ga140": [3.87, -3.91, 5.17], "Si178": [1.21, 2.26, 8.37], "O151": [3.28, -4.89, 6.67], "Si191": [3.37, -4.68, 8.27]}}, "change of HSE06's formation energy in a cell of twice the area, eV": 0.01, "higher_forms_without_the_electronic_search": {"r²SCAN": [{"eV_higher": 0.54, "net_spin_moment_mu_B": 2, "new_bonds_angstrom": {"N63–Ga108": 2.21, "N96–Al141": 1.95}, "broken_bonds_angstrom": {"Ga108–N123": 2.91}}, {"eV_higher": 0.74, "net_spin_moment_mu_B": 0, "new_bonds_angstrom": {"N96–Al141": 2.02}}, {"eV_higher": 1.8, "net_spin_moment_mu_B": 0, "new_bonds_angstrom": {"N63–N70": 1.69, "N96–Al141": 1.99}, "broken_bonds_angstrom": {"N70–Ga85": 3.07}}, {"eV_higher": 2.13, "net_spin_moment_mu_B": 0, "new_bonds_angstrom": {"N66–Ga111": 2.08, "N96–N126": 1.68, "N96–Al141": 2.1}, "broken_bonds_angstrom": {"Ga111–N126": 2.65}}]}}, {"charge": "−2", "formation_energy_eV": {"HSE06": 12.33, "HISS": 13.31, "r²SCAN": 11.14}, "in_HSE06": {"net_spin_moment_mu_B": 1, "atoms": [{"atom": "N65", "bonds_angstrom": {"Al50": 1.895, "Ga78": 1.933, "Ga83": 1.936}, "bond_angles_degrees": [115.6, 116.6, 117.2], "iao_charge": -0.62, "iao_charge_in_the_clean_stack": -0.96}, {"atom": "N96", "bonds_angstrom": {"Ga111": 1.89, "Ga110": 1.9, "Ga108": 1.916, "Al141": 1.972}, "bond_angles_degrees": [85.7, 86.7, 89.1, 118.0, 119.1, 122.2], "iao_charge": -0.95, "iao_charge_in_the_clean_stack": -0.92}, {"atom": "N63", "bonds_angstrom": {"Al88": 1.811, "Ga89": 1.863, "Ga48": 1.864}, "bond_angles_degrees": [110.6, 115.0, 115.8], "iao_charge": -0.98, "iao_charge_in_the_clean_stack": -0.96}, {"atom": "N66", "bonds_angstrom": {"Al84": 1.81, "Al51": 1.816, "Ga82": 1.865}, "bond_angles_degrees": [112.4, 116.5, 116.6], "iao_charge": -1.05, "iao_charge_in_the_clean_stack": -1.01}, {"atom": "Ga137", "bonds_angstrom": {"N124": 1.868, "N132": 1.891, "N121": 1.923}, "bond_angles_degrees": [112.4, 113.4, 121.5], "iao_charge": 0.98, "iao_charge_in_the_clean_stack": 0.98}, {"atom": "O151", "bonds_angstrom": {"Si191": 1.606, "Ga140": 1.873}, "bond_angles_degrees": [137.2], "iao_charge": -0.86, "iao_charge_in_the_clean_stack": -0.82}, {"atom": "Ga142", "bonds_angstrom": {"N126": 1.861, "N135": 1.889, "N121": 1.907}, "bond_angles_degrees": [114.3, 116.8, 116.9], "iao_charge": 0.99, "iao_charge_in_the_clean_stack": 0.99}, {"atom": "O154", "bonds_angstrom": {"Si178": 1.622, "Al144": 1.8}, "bond_angles_degrees": [140.0], "iao_charge": -0.92, "iao_charge_in_the_clean_stack": -0.86}], "distances_across_the_defect_angstrom": {"N65–N66": 3.53, "N65–N63": 3.55, "N63–N66": 3.59, "N96–N63": 3.67, "N65–N96": 3.7, "N96–N66": 3.77}, "new_bonds_angstrom": {"N96–Al141": 1.97}, "broken_bonds_angstrom": {"Ga137–O151": 2.7, "Ga142–O154": 2.82}, "largest_move_of_a_host_atom_angstrom": {"within 5 Å": 0.52, "beyond": 0.45}, "hirshfeld_spins": {"N65": 0.74}, "hyperfine_couplings_MHz": [{"atom": "N65", "isotope": "N-14", "isotropic": 34.2, "principal_values": [-4.6, -4.1, 111.4]}, {"atom": "Ga78", "isotope": "Ga-69", "isotropic": -102.5, "principal_values": [-104.1, -103.5, -100.0]}, {"atom": "Al50", "isotope": "Al-27", "isotropic": -29.0, "principal_values": [-30.6, -29.9, -26.4]}, {"atom": "N68", "isotope": "N-14", "isotropic": 5.3, "principal_values": [2.9, 3.0, 9.9]}], "localised_orbitals": [{"eV": 1.09, "spin": "up", "filling": 1.0, "share_on_the_near_atoms": 0.68, "largest_shares": {"N66": 0.36, "N63": 0.14, "N96": 0.08}}, {"eV": 1.12, "spin": "down", "filling": 1.0, "share_on_the_near_atoms": 0.67, "largest_shares": {"N66": 0.32, "N63": 0.14, "N96": 0.1}}, {"eV": 1.35, "spin": "up", "filling": 1.0, "share_on_the_near_atoms": 0.79, "largest_shares": {"N63": 0.47, "N66": 0.21}}, {"eV": 1.44, "spin": "down", "filling": 1.0, "share_on_the_near_atoms": 0.8, "largest_shares": {"N63": 0.45, "N66": 0.24}}, {"eV": 2.89, "spin": "down", "filling": 0.0, "share_on_the_near_atoms": 0.83, "largest_shares": {"N65": 0.68}}], "included_correction_for_periodic_images_eV": 0.55, "near_atoms_angstrom": {"N65": [1.47, -1.42, -0.7], "N66": [0.52, 1.97, -0.72], "N63": [-1.98, -0.61, -0.65], "N96": [-0.02, -0.07, 2.4], "Ga111": [0.43, 1.76, 2.41], "Al51": [0.42, 1.79, -2.52], "Ga48": [-1.8, -0.5, -2.5], "Al50": [1.29, -1.22, -2.57], "Ga82": [-0.88, 3.0, -0.04], "Al84": [2.16, 2.28, -0.02], "Ga108": [-1.88, -0.55, 2.46], "Ga78": [0.78, -3.06, 0.04], "Ga83": [3.09, -0.7, 0.09], "N36": [0.01, 0.04, -3.19], "Ga89": [-3.12, 0.72, -0.02], "Al88": [-2.29, -2.27, 0.0], "Ga110": [1.36, -1.36, 2.62], "Al141": [-0.09, -0.04, 4.37], "N126": [0.39, 1.78, 4.42], "Ga142": [-0.9, 3.04, 4.86], "N135": [-2.7, 2.57, 4.55], "Al144": [1.98, 2.31, 5.26], "N124": [2.12, -4.3, 4.37], "N132": [2.56, 4.01, 4.56], "N121": [-0.49, 4.86, 4.46], "O154": [1.08, 2.55, 6.81], "Ga137": [1.31, 5.4, 4.86], "Ga140": [3.87, -3.91, 5.17], "Si178": [1.23, 2.25, 8.39], "O151": [3.32, -4.85, 6.69], "Si191": [3.4, -4.66, 8.28]}}, "change of HSE06's formation energy in a cell of twice the area, eV": 0.02}, {"charge": "−3", "formation_energy_eV": {"HSE06": 14.71, "HISS": 16.16, "r²SCAN": 13.05}, "in_HSE06": {"net_spin_moment_mu_B": 0, "atoms": [{"atom": "N65", "bonds_angstrom": {"Al50": 1.8, "Ga78": 1.848, "Ga83": 1.85}, "bond_angles_degrees": [114.7, 115.2, 116.1], "iao_charge": -0.99, "iao_charge_in_the_clean_stack": -0.96}, {"atom": "N96", "bonds_angstrom": {"Ga111": 1.884, "Ga110": 1.899, "Ga108": 1.91, "Al141": 1.952}, "bond_angles_degrees": [86.9, 87.5, 90.0, 118.3, 118.9, 122.4], "iao_charge": -0.95, "iao_charge_in_the_clean_stack": -0.92}, {"atom": "N63", "bonds_angstrom": {"Al88": 1.805, "Ga89": 1.85, "Ga48": 1.857}, "bond_angles_degrees": [111.7, 114.9, 117.3], "iao_charge": -0.99, "iao_charge_in_the_clean_stack": -0.96}, {"atom": "N66", "bonds_angstrom": {"Al84": 1.805, "Al51": 1.809, "Ga82": 1.851}, "bond_angles_degrees": [113.4, 116.2, 118.3], "iao_charge": -1.06, "iao_charge_in_the_clean_stack": -1.01}, {"atom": "Ga137", "bonds_angstrom": {"N124": 1.864, "N132": 1.888, "N121": 1.915}, "bond_angles_degrees": [113.5, 114.4, 121.9], "iao_charge": 0.97, "iao_charge_in_the_clean_stack": 0.98}, {"atom": "O151", "bonds_angstrom": {"Si191": 1.597, "Ga140": 1.869}, "bond_angles_degrees": [139.0], "iao_charge": -0.87, "iao_charge_in_the_clean_stack": -0.82}, {"atom": "Ga142", "bonds_angstrom": {"N126": 1.855, "N135": 1.884, "N121": 1.903}, "bond_angles_degrees": [114.7, 117.2, 117.7], "iao_charge": 0.98, "iao_charge_in_the_clean_stack": 0.99}, {"atom": "O154", "bonds_angstrom": {"Si178": 1.614, "Al144": 1.795}, "bond_angles_degrees": [143.2], "iao_charge": -0.93, "iao_charge_in_the_clean_stack": -0.86}], "distances_across_the_defect_angstrom": {"N65–N66": 3.52, "N65–N63": 3.54, "N63–N66": 3.63, "N65–N96": 3.67, "N96–N63": 3.69, "N96–N66": 3.8}, "new_bonds_angstrom": {"N96–Al141": 1.95}, "broken_bonds_angstrom": {"Ga137–O151": 2.79, "Ga142–O154": 2.89}, "largest_move_of_a_host_atom_angstrom": {"within 5 Å": 0.53, "beyond": 0.57}, "localised_orbitals": [{"eV": 1.46, "spin": "both", "filling": 1.0, "share_on_the_near_atoms": 0.67, "largest_shares": {"N66": 0.25, "N65": 0.12, "N63": 0.12, "N96": 0.09}}, {"eV": 1.85, "spin": "both", "filling": 1.0, "share_on_the_near_atoms": 0.81, "largest_shares": {"N63": 0.33, "N66": 0.3, "N65": 0.06}}, {"eV": 2.02, "spin": "both", "filling": 1.0, "share_on_the_near_atoms": 0.79, "largest_shares": {"N65": 0.44, "N63": 0.18}}], "included_correction_for_periodic_images_eV": 1.2, "near_atoms_angstrom": {"N65": [1.44, -1.39, -0.68], "N66": [0.5, 2.01, -0.72], "N63": [-2.02, -0.61, -0.65], "N96": [-0.03, -0.07, 2.41], "Ga111": [0.42, 1.76, 2.39], "Al50": [1.29, -1.23, -2.47], "Ga78": [0.82, -2.99, 0.01], "Ga48": [-1.79, -0.5, -2.49], "Al51": [0.42, 1.77, -2.51], "Ga83": [3.02, -0.75, 0.04], "Al84": [2.15, 2.26, -0.03], "Ga108": [-1.88, -0.55, 2.45], "Ga82": [-0.9, 3.01, -0.04], "N36": [0.01, 0.03, -3.19], "Ga110": [1.35, -1.36, 2.58], "Al88": [-2.28, -2.27, -0.01], "Ga89": [-3.14, 0.73, -0.03], "Al141": [-0.09, -0.04, 4.36], "N126": [0.38, 1.78, 4.42], "Ga142": [-0.92, 3.04, 4.82], "N135": [-2.72, 2.56, 4.54], "Al144": [1.97, 2.29, 5.25], "N124": [2.12, -4.31, 4.36], "N132": [2.55, 4.0, 4.56], "N121": [-0.51, 4.86, 4.45], "O154": [1.11, 2.48, 6.81], "Ga137": [1.3, 5.39, 4.81], "Ga140": [3.87, -3.91, 5.15], "Si178": [1.25, 2.26, 8.4], "O151": [3.35, -4.82, 6.7], "Si191": [3.42, -4.64, 8.29]}}, "change of HSE06's formation energy in a cell of twice the area, eV": -0.08, "higher_forms_without_the_electronic_search": {"r²SCAN": [{"eV_higher": 0.61, "net_spin_moment_mu_B": 0, "new_bonds_angstrom": {"Al51–N63": 1.92, "Al51–N65": 1.91, "N66–Ga111": 2.31, "N96–Al141": 1.97}, "broken_bonds_angstrom": {"N37–Al51": 4.0, "N39–Al51": 4.0, "Ga137–O151": 2.66, "Ga142–O154": 2.89}}, {"eV_higher": 0.85, "net_spin_moment_mu_B": 0, "new_bonds_angstrom": {"Al50–N63": 1.93, "Al50–N66": 1.93, "N96–Al141": 1.96}, "broken_bonds_angstrom": {"N33–Al50": 3.79, "N38–Al50": 4.0, "Ga137–O151": 2.67, "Ga142–O154": 2.78}}]}}], "agreement_of_the_functionals": {"formation_energies_of_one_sign": "8 of 8"}, "run_times": ["r²SCAN relaxation in our DFT code, 22 runs (265 to 266 atoms): 43 to 970 s each on 16 vCPUs (AMD EPYC, Intel Xeon, Intel Xeon 6975P-C).", "search of the defect's forms with the learned potential PET-MAD, 2 runs (265 atoms): 364 to 404 s each on 16 vCPUs (AMD EPYC).", "r²SCAN single point with a search for lower states in our DFT code, 9 runs (265 to 266 atoms): 146 to 782 s each on 16 vCPUs (AMD EPYC, Intel Xeon).", "r²SCAN rough single points on the proposed forms in our DFT code, 8 runs (265 atoms): 112 to 364 s each on 16 vCPUs (AMD EPYC, Intel Xeon, Intel Xeon 6975P-C).", "relaxations with a learned potential, and not DFT, 16 runs (265 atoms): 6 to 18 s each on one shared H100.", "r²SCAN relaxation in our DFT code, 25 runs (265 to 266 atoms): 12 to 30 s each on one H100.", "HSE06 relaxation in our DFT code, 20 runs (265 to 531 atoms): 21 to 106 s each on one H100.", "HSE06 single point with a search for lower states in our DFT code (266 atoms): 35 s on one H200.", "HSE06 single point with a search for lower states in our DFT code, 20 runs (265 atoms): 38 to 135 s each on one H100.", "HISS single point with a search for lower states in our DFT code, 9 runs (265 to 266 atoms): 54 to 118 s each on one H100.", "TASK single point with a search for lower states in our DFT code, 8 runs (265 atoms): 13 to 36 s each on one H100.", "TASK single point with a search for lower states in our DFT code (266 atoms): 122 s on 16 vCPUs (AMD EPYC).", "HSE06 relaxation in our DFT code (532 atoms): 41 s on one H200."]}